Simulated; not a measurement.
{"formula": "Ga2MoO6", "space_group": "P4_2/mnm", "property": "spin–orbit splittings at the band edges", "method": {"name": "r²SCAN with spin–orbit coupling", "program": "dft", "known_error": "In our tests on 11 semiconductors with no atom heavier than tellurium, r²SCAN's split-off energies were typically 5% under the measured ones (in Carrier and Wei, arXiv:cond-mat/0403409), while its gaps are usually too narrow, and its spin splittings have had only one test against measurement (Sakano et al., arXiv:1205.3005)."}, "notes": ["The bands, and so the gap, were made self-consistent with spin–orbit coupling, with no atom moved.", "The crystal has an inversion, which with time reversal keeps every level twofold, so no band's spins are split."], "structure": {"cell": {"a": 4.58, "c": 8.853}, "sites": [["Ga", "4e", 0, 0, 0.3364], ["Mo", "2a", 0, 0, 0], ["O", "4f", 0.2986, 0.2986, 0], ["O", "8j", 0.3041, 0.3041, 0.3393]], "relaxed_in": "r²SCAN", "starting_structure": "a calculated one from the Alexandria database"}, "values": {"r²SCAN_gap_without_the_coupling_eV": 1.01, "r²SCAN_gap_with_the_coupling_eV": 1.01, "valence_top_at": "Γ", "conduction_bottom_at": "Γ", "valence_spin_splitting_meV": 0, "valence_spin_splitting_coefficient_α_eV_Å": 0, "conduction_spin_splitting_meV": 0, "conduction_spin_splitting_coefficient_α_eV_Å": 0}, "ground_state": {"method": "r²SCAN", "program": "dft", "energy_above_hull_meV_per_atom": 72, "magnetic_order": "none"}, "notes_on_the_results": {"notes": ["Without the coupling, neither edge is a threefold level that lies clear of the other bands, so no split-off energy is given.", "The remaining notes are on the crystal's structure and ground state.", "At its size, the gap in r²SCAN is typically 20 to 40% too narrow, by our tests, and can be under half the real one."]}, "run_times": {"this_property": ["r²SCAN+SOC single point with band energies (18 atoms, 75 k-points, with a search for the band edges over many further k-points): 9 s on 16 vCPUs (AMD EPYC)."]}}